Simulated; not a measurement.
{"formula": "Yb2Zn17", "space_group": "R-3m", "property": "electric field gradients and quadrupole couplings", "method": {"name": "r²SCAN", "program": "dft", "known_error": "In our tests on 74 crystals, 83 quadrupole couplings of various elements lay typically 10% from the measured ones, and within 25% four times in five, though small ones can be far off."}, "notes": ["The gradients are for atoms at rest. Vzz is the tensor's principal value of largest size. A coupling is the size of eQVzz/h, for the isotope's tabulated quadrupole moment Q (Stone, IAEA, INDC(NDS)-0833, 2021). A site's number counts its element's sites in the structure's order.", "Spin–orbit coupling is left out, which can move the gradients at and beside Yb. In our tests it moved some heavy elements' by next to nothing, and Bi's in Bi₂Se₃ by over half.", "The remaining notes are on the crystal's structure and ground state.", "r²SCAN binds trivalent Yb too weakly, by about 0.6 eV for each Yb atom beyond its usual error, and divalent YbCl₂ by 0.4, in our tests against measurement. It also puts Yb's filled 4f levels too high, which narrows the gap of a compound of divalent Yb or closes it."], "caution": "Some of these results are doubtful; see the notes after them.", "values": {"sites": {"Yb": {"Vzz_1e21_V_per_m2": null}, "Zn1": {"Vzz_1e21_V_per_m2": -2.33, "asymmetry": 0.0, "Vzz_axis": "along c (towards a neighbouring Zn)", "isotope": "67Zn", "quadrupole_coupling_size_MHz": 6.87, "highest_NQR_line_MHz": 2.06}, "Zn2": {"Vzz_1e21_V_per_m2": -1.51, "asymmetry": 0.15, "Vzz_axis": "at 39° to its shortest bond (to Zn)", "isotope": "67Zn", "quadrupole_coupling_size_MHz": 4.46, "highest_NQR_line_MHz": 1.33}, "Zn3": {"Vzz_1e21_V_per_m2": 2.81, "asymmetry": 0.95, "Vzz_axis": "at right angles to c", "isotope": "67Zn", "quadrupole_coupling_size_MHz": 8.29, "highest_NQR_line_MHz": 2.21}, "Zn4": {"Vzz_1e21_V_per_m2": 1.25, "asymmetry": 0.56, "Vzz_axis": "at 80° to its shortest bond (to Zn)", "isotope": "67Zn", "quadrupole_coupling_size_MHz": 3.68, "highest_NQR_line_MHz": 1.05}}}, "structure": {"cell": {"a": 8.869, "c": 12.977}, "sites": [["Yb", "6c", 0, 0, 0.3368], ["Zn", "6c", 0, 0, 0.1001], ["Zn", "9d", 0.5, 0, 0.5], ["Zn", "18f", 0.2975, 0, 0], ["Zn", "18h", 0.1626, 0.8374, 0.4862]], "relaxed_in": "r²SCAN", "starting_structure": "a measured one from the Crystallography Open Database"}, "ground_state": {"method": "r²SCAN", "program": "dft", "energy_above_hull_meV_per_atom": 0, "magnetic_order": "none"}, "notes_on_the_results": {"notes": ["In 10²¹ V/m², Vzz comes out as −0.73 (asymmetry 0.00) at Yb. That isn't given as a value, since the f shell may be partly filled, and this calculation can't be relied on for which of its orbitals are filled.", "Where the asymmetry is near 1, Vzz's sign and axis say little.", "The remaining notes are on the crystal's structure and ground state.", "Its volume ends 5% smaller than in the measured structure from which it began, which is beyond the usual error.", "Spin–orbit coupling takes the ground state's density of states at the Fermi level from 0.45 to 0.63 per eV per atom. So large a change may come from a sharp peak, and is then unreliable."]}, "run_times": {"this_property": ["r²SCAN single point with electric field gradients, 2 runs (19 atoms): 22 s (400 k-points) and 44 s (686 k-points) on 16 vCPUs (AMD EPYC)."]}}